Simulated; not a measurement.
{"material": "Hf0.5Zr0.5O2 with Gd on 3.12% of the cation sites and Ta on 3.12% of the cation sites, stress-free", "wanted": "its permittivity, stiffness and piezoelectric constants", "series": ["Hf0.5Zr0.5O2 with 1 X on cation sites and 1 Ta on cation sites, in a cell of 32 formula units, stress-free: the element X changes", "Fluorite oxides with 1 Gd on cation sites and 1 Ta on cation sites, in a cell of 32 formula units, stress-free: the host changes", "Hf0.5Zr0.5O2 with n Gd on cation sites and n Ta on cation sites, in a cell of 32 formula units, stress-free: the number n changes"], "method": "Plane-wave PAW DFT in our DFT code, at 0 K, in a neutral periodic cell of 32 formula units, Hf15Zr15GdTaO64, with a smooth cutoff centred at 570 eV (510 in HSE06). Structures were searched with the learned potential PET-MAD, and relaxed on the forces of r²SCAN+rVV10. The cations are in one fixed quasi-random arrangement. The search for the tetragonal phase leans against forms in which Hf and Zr lose their eighth bond, so such a form can lie lower. The cell's edges are relaxed and its angles held, but for the monoclinic one. The 4f shell of Gd is held in the core. Values in r²SCAN, PBEsol, LDA and HSE06 are each relaxed again in that functional, on its own lattice. Gaps are between the last filled and the first empty level on four k-points that include Γ, after a search for lower electronic states. Optical permittivities and Born charges are by perturbation theory, on k-points that our DFT code refines. The ions' harmonic response, the stiffness and the Berry phases are by finite differences on the k-point (¼, ¼, ¼), and in HSE06 on those four points.", "definitions": "Permittivities are relative and at fixed strain, stiffnesses are at fixed field, and piezoelectric constants are the proper ones. All are those of one domain, with no part from moving walls, hopping defects or a change of phase. Axes 1, 2 and 3 are x, y and z, which lie along or near each cell's a, b and c. In the polar phase a is the long axis, and c points along the polarisation as counted from the fluorite structure. The tetragonal phase has a cell like the fluorite's, and its fourfold axis is that of its largest shift, which is usually a. d33f is along c, with the plane across it clamped. A mean is a third of the trace. The effective polar frequency is that at which one vibration with all the Born charges' strength would give the ions' part of the permittivity. The shifts are means along axis 3, for a field or a strain along it, and linearity is tested only there. Coordinations are Hoppe's effective ones.", "known_errors": ["Mean errors of r²SCAN+rVV10 against measurements at room temperature, with marks that were set beforehand: monoclinic and polar fluorites' static permittivity, 17% on 4 values (mark 25%); bulk yttria-stabilised zirconia's static permittivity, 21% on 4 values (mark 20%) and 44% on 1 change with doping, which misses; doped tetragonal and cubic films' static permittivity, 41% on 6 values (mark 25%), which misses; yttria-stabilised zirconia's optical permittivity, 9% on 1 value (mark 10%).", "For HfO2 and its alloys alone, the sizes were off by these amounts: static permittivity −31 to +145% (8 values).", "For ZrO2 and its alloys alone, the sizes were off by these amounts: static permittivity −11 to +27% (6 values); optical permittivity +9% (1 value).", "Laboratories differ by up to about half on these permittivities. Stiffnesses, piezoelectric constants, strained films and uncompensated vacancies weren't checked against measurements.", "Against denser k-meshes, in one or two doped cells, the semilocal permittivities, stiffnesses and e33 moved by 0.2% at most, and the shears' e by under 2%, but the one k-point splits tetragonal HfO2's two equal principal values by up to 6%.", "In 16 polar cells VASP, along our DFT code's patterns of shifts, differed on average by 2.9% in the ions' part of ε33, 3.7% in e33 and 0.6% in C33.", "In 3 doped hafnias, the standard deviation between two or three quasi-random arrangements was 0 to 2% in the monoclinic phase's mean static permittivity, 1 to 5% in the polar one's, 18 to 39% in the tetragonal one's and 7 to 43% in e33.", "In 5 doped zirconias, the standard deviation between two or three quasi-random arrangements was 0 to 1% in the monoclinic phase's mean static permittivity, 1 to 10% in the polar one's, 2 to 7% in the tetragonal one's and 3 to 32% in e33."], "doubts": ["Some of these results are doubtful; see the notes after them."], "phases": {"polar orthorhombic (Pca2₁)": {"mean_static_permittivity": {"r²SCAN+rVV10": 23.3, "r²SCAN": 24.1, "PBEsol": 24.6, "LDA": 23.1, "HSE06": 23.2}, "static_permittivity_11_22_33": {"r²SCAN+rVV10": [20.4, 25.2, 24.2], "r²SCAN": [20.9, 26.3, 25.1], "PBEsol": [21.6, 27.2, 25.0], "LDA": [20.4, 25.5, 23.4], "HSE06": [20.0, 25.2, 24.3]}, "mean_optical_permittivity": {"r²SCAN+rVV10": 4.91, "r²SCAN": 4.88, "PBEsol": 5.34, "LDA": 5.34, "HSE06": 4.56}, "e33_C_per_m2": {"r²SCAN+rVV10": -1.59, "r²SCAN": -1.45, "PBEsol": -1.49, "LDA": -1.66, "HSE06": -1.41}, "e31_C_per_m2": {"r²SCAN+rVV10": -1.75, "r²SCAN": -2.06, "PBEsol": -1.67, "LDA": -1.33, "HSE06": -2.11}, "e32_C_per_m2": {"r²SCAN+rVV10": -1.68, "r²SCAN": -1.7, "PBEsol": -1.6, "LDA": -1.54, "HSE06": -1.62}, "e15_C_per_m2": {"r²SCAN+rVV10": -0.26, "r²SCAN": -0.32, "PBEsol": -0.25, "LDA": -0.18, "HSE06": -0.34}, "e24_C_per_m2": {"r²SCAN+rVV10": 0.7, "r²SCAN": 0.69, "PBEsol": 0.74, "LDA": 0.76, "HSE06": 0.6}, "d33_pm_per_V": {"r²SCAN+rVV10": -2.5, "r²SCAN": -1.9, "PBEsol": -2.4, "LDA": -3.2, "HSE06": -1.8}, "d31_pm_per_V": {"r²SCAN+rVV10": -2.9, "r²SCAN": -4.4, "PBEsol": -2.9, "LDA": -1.3, "HSE06": -4.8}, "d32_pm_per_V": {"r²SCAN+rVV10": -2.3, "r²SCAN": -2.1, "PBEsol": -2.3, "LDA": -2.2, "HSE06": -1.8}, "d15_pm_per_V": {"r²SCAN+rVV10": -2.8, "r²SCAN": -3.7, "PBEsol": -2.9, "LDA": -1.8, "HSE06": -4.0}, "d24_pm_per_V": {"r²SCAN+rVV10": 7.6, "r²SCAN": 7.7, "PBEsol": 8.7, "LDA": 8.4, "HSE06": 6.5}, "d33f_pm_per_V": {"r²SCAN+rVV10": -4.18, "r²SCAN": -3.78, "PBEsol": -4.06, "LDA": -4.41, "HSE06": -3.57}, "C11_C22_C33_GPa": {"r²SCAN+rVV10": [381, 398, 382], "r²SCAN": [355, 397, 386], "PBEsol": [368, 383, 368], "LDA": [408, 402, 379], "HSE06": [350, 408, 397]}, "C23_C13_C12_GPa": {"r²SCAN+rVV10": [129, 112, 149], "r²SCAN": [128, 103, 137], "PBEsol": [127, 113, 147], "LDA": [136, 130, 167], "HSE06": [131, 99, 135]}, "C44_C55_C66_GPa": {"r²SCAN+rVV10": [92, 92, 132], "r²SCAN": [90, 85, 126], "PBEsol": [85, 86, 125], "LDA": [90, 96, 135], "HSE06": [93, 84, 126]}, "Hill_bulk_and_shear_moduli_GPa": {"r²SCAN+rVV10": [215, 113], "r²SCAN": [208, 109], "PBEsol": [210, 106], "LDA": [228, 113], "HSE06": [208, 111]}, "gap_eV": {"r²SCAN+rVV10": 4.2, "r²SCAN": 4.21, "PBEsol": 3.7, "LDA": 3.69, "HSE06": 5.39}, "lattice_constants_A": {"r²SCAN+rVV10": [5.257, 5.047, 5.071], "r²SCAN": [5.273, 5.059, 5.087], "PBEsol": [5.249, 5.042, 5.064], "LDA": [5.203, 5.005, 5.022], "HSE06": [5.264, 5.054, 5.081]}, "what_explains_them_in_r²SCAN+rVV10": {"volume_per_cation_site_A3": 33.64, "density_g_per_cm3": 8.341, "by_element": {"Gd": {"coordination": 6.8, "bond_A": 2.286, "bader_charge_e": 2.21, "mean_born_charge_e": 4.06, "shift_against_O_pm_per_MV_per_cm": 0.91, "shift_against_O_pm_per_percent_of_strain": -1.92}, "Hf": {"coordination": 6.8, "bond_A": 2.134, "bader_charge_e": 2.73, "mean_born_charge_e": 5.26, "shift_against_O_pm_per_MV_per_cm": 0.77, "shift_against_O_pm_per_percent_of_strain": -1.14}, "Zr": {"coordination": 6.7, "bond_A": 2.144, "bader_charge_e": 2.69, "mean_born_charge_e": 5.33, "shift_against_O_pm_per_MV_per_cm": 0.8, "shift_against_O_pm_per_percent_of_strain": -1.13}, "Ta": {"coordination": 6.6, "bond_A": 2.046, "bader_charge_e": 3.04, "mean_born_charge_e": 6.24, "shift_against_O_pm_per_MV_per_cm": 0.69, "shift_against_O_pm_per_percent_of_strain": -1.05}, "O": {"coordination": 3.4, "bond_A": 2.136, "bader_charge_e": -1.35, "mean_born_charge_e": -2.64}}, "largest_shear_stress_that_the_held_shape_leaves_GPa": 0.3, "anions'_mean_polar_shift_A": 0.287, "effective_polar_frequency_per_cm": 306, "ions'_part_of_the_permittivity_33": {"linear": 19.4, "between fields of ±1 MV/cm": 19.4}, "with_the_ions_clamped": {"e33_C_per_m2": 0.64, "C33_GPa": 436}, "ions'_part_of_e33_C_per_m2": {"linear": -2.23, "between strains of ±0.5%": -2.23}}}, "tetragonal (P4₂/nmc)": {"mean_static_permittivity": {"r²SCAN+rVV10": 71.4, "r²SCAN": 91.2, "PBEsol": 85.5, "LDA": 51.9, "HSE06": 83.7}, "static_permittivity's_principal_values": {"r²SCAN+rVV10": [18.3, 92.5, 103.3], "r²SCAN": [18.3, 114.3, 140.9], "PBEsol": [19.6, 112.3, 124.4], "LDA": [19.9, 64.8, 70.9], "HSE06": [18.8, 105.9, 126.4]}, "mean_optical_permittivity": {"r²SCAN+rVV10": 4.93, "r²SCAN": 4.9, "PBEsol": 5.38, "LDA": 5.41, "HSE06": 4.59}, "gap_eV": {"r²SCAN+rVV10": 4.45, "r²SCAN": 4.46, "PBEsol": 3.94, "LDA": 3.86, "HSE06": 5.66}, "lattice_constants_A": {"r²SCAN+rVV10": [5.202, 5.074, 5.071], "r²SCAN": [5.231, 5.086, 5.083], "PBEsol": [5.183, 5.067, 5.063], "LDA": [5.116, 5.028, 5.023], "HSE06": [5.212, 5.077, 5.074]}, "share_of_Hf_and_Zr_with_eight_bonds_of_those_that_vacancies_allow": {"r²SCAN+rVV10": 1.0, "r²SCAN": 1.0, "PBEsol": 1.0, "LDA": 1.0, "HSE06": 1.0}, "no_value": {"r²SCAN+rVV10": "It's unstable against some strain, so nothing that rests on its stiffness is given."}, "what_explains_them_in_r²SCAN+rVV10": {"volume_per_cation_site_A3": 33.46, "density_g_per_cm3": 8.387, "by_element": {"Gd": {"coordination": 7.7, "bond_A": 2.323, "bader_charge_e": 2.22, "mean_born_charge_e": 4.04, "shift_against_O_pm_per_MV_per_cm": 3.58}, "Hf": {"coordination": 6.5, "bond_A": 2.139, "bader_charge_e": 2.74, "mean_born_charge_e": 5.33, "shift_against_O_pm_per_MV_per_cm": 4.17}, "Zr": {"coordination": 6.6, "bond_A": 2.152, "bader_charge_e": 2.7, "mean_born_charge_e": 5.41, "shift_against_O_pm_per_MV_per_cm": 3.81}, "Ta": {"coordination": 4.6, "bond_A": 1.948, "bader_charge_e": 3.0, "mean_born_charge_e": 6.12, "shift_against_O_pm_per_MV_per_cm": 7.09}, "O": {"coordination": 3.3, "bond_A": 2.142, "bader_charge_e": -1.36, "mean_born_charge_e": -2.67}}, "largest_shear_stress_that_the_held_shape_leaves_GPa": 0.2, "anions'_mean_tetragonal_shift_along_a_b_c_A": [0.27, 0.04, 0.0], "effective_polar_frequency_per_cm": 162, "ions'_part_of_the_permittivity_33": {"linear": 96.6, "between fields of ±1 MV/cm": 99.4}}}, "monoclinic (P2₁/c)": {"mean_static_permittivity": {"r²SCAN+rVV10": 18.8, "r²SCAN": 19.2, "PBEsol": 19.7, "LDA": 18.7, "HSE06": 18.4}, "static_permittivity's_principal_values": {"r²SCAN+rVV10": [15.3, 19.7, 21.5], "r²SCAN": [15.7, 20.0, 21.8], "PBEsol": [16.1, 20.5, 22.6], "LDA": [15.2, 19.5, 21.5], "HSE06": [15.4, 19.0, 20.8]}, "mean_optical_permittivity": {"r²SCAN+rVV10": 4.76, "r²SCAN": 4.72, "PBEsol": 5.15, "LDA": 5.16, "HSE06": 4.4}, "Hill_bulk_and_shear_moduli_GPa": {"r²SCAN+rVV10": [174, 97]}, "gap_eV": {"r²SCAN+rVV10": 4.12, "r²SCAN": 4.08, "PBEsol": 3.57, "LDA": 3.59, "HSE06": 5.22}, "lattice_constants_A": {"r²SCAN+rVV10": [5.273, 5.115, 5.216], "r²SCAN": [5.316, 5.141, 5.21], "PBEsol": [5.286, 5.119, 5.201], "LDA": [5.227, 5.073, 5.169], "HSE06": [5.32, 5.147, 5.191]}, "what_explains_them_in_r²SCAN+rVV10": {"angles_deg": [90.0, 90.0, 99.1], "volume_per_cation_site_A3": 34.73, "density_g_per_cm3": 8.081, "by_element": {"Gd": {"coordination": 6.8, "bond_A": 2.277, "bader_charge_e": 2.19, "mean_born_charge_e": 3.99, "shift_against_O_pm_per_MV_per_cm": 0.47}, "Hf": {"coordination": 6.7, "bond_A": 2.129, "bader_charge_e": 2.72, "mean_born_charge_e": 5.2, "shift_against_O_pm_per_MV_per_cm": 0.53}, "Zr": {"coordination": 6.7, "bond_A": 2.141, "bader_charge_e": 2.68, "mean_born_charge_e": 5.26, "shift_against_O_pm_per_MV_per_cm": 0.54}, "Ta": {"coordination": 6.6, "bond_A": 2.046, "bader_charge_e": 3.04, "mean_born_charge_e": 6.24, "shift_against_O_pm_per_MV_per_cm": 0.57}, "O": {"coordination": 3.4, "bond_A": 2.134, "bader_charge_e": -1.35, "mean_born_charge_e": -2.61}}, "largest_shear_stress_that_the_held_shape_leaves_GPa": 0.3, "effective_polar_frequency_per_cm": 344, "ions'_part_of_the_permittivity_33": {"linear": 14.8, "between fields of ±1 MV/cm": 14.9}}}}, "changes": {"from": "Hf0.5Zr0.5O2, stress-free", "the polar phase's mean static permittivity": {"r²SCAN+rVV10": 0.4, "r²SCAN": 0.5, "PBEsol": 0.4, "LDA": 0.4, "HSE06": 0.5, "methods_agree_on_the_sign": "yes"}, "the polar phase's e33, in C/m²": {"r²SCAN+rVV10": -0.07, "r²SCAN": -0.08, "PBEsol": -0.05, "LDA": -0.05, "HSE06": -0.06, "methods_agree_on_the_sign": "yes"}, "the polar phase's d33 with its plane clamped, in pm/V": {"r²SCAN+rVV10": -0.3, "r²SCAN": -0.3, "PBEsol": -0.24, "LDA": -0.25, "HSE06": -0.25, "methods_agree_on_the_sign": "yes"}, "the tetragonal phase's mean static permittivity": {"r²SCAN+rVV10": 11.2, "r²SCAN": 13.9, "PBEsol": 22.1, "LDA": 5.7, "HSE06": 20.8, "methods_agree_on_the_sign": "yes"}, "the monoclinic phase's mean static permittivity": {"r²SCAN+rVV10": 0.3, "r²SCAN": 0.4, "PBEsol": 0.3, "LDA": 0.2, "HSE06": 0.3, "methods_agree_on_the_sign": "too close to tell"}}, "r²SCAN+rVV10_structure_of_the_polar_phase": {"cell_A": [[10.515, 0.0, 0.0], [0.0, 10.095, 0.0], [0.0, 0.0, 10.142]], "fractional_positions": {"Gd": "0.9889 0.9938 0.9997", "Hf": "0.9831 0.9908 0.4996; 0.0152 0.7598 0.2504; 0.9837 0.4906 0.4997; 0.0173 0.2577 0.7470; 0.7338 0.7579 0.4997; 0.7334 0.2584 0.4991; 0.5145 0.7572 0.7476; 0.5158 0.7596 0.2491; 0.4835 0.4920 0.0001; 0.4833 0.4935 0.4990; 0.5163 0.2586 0.7514; 0.2664 0.9902 0.2498; 0.2352 0.7574 0.9991; 0.2329 0.7589 0.4983; 0.2335 0.2607 0.0024", "Zr": "0.0156 0.7572 0.7478; 0.9858 0.4918 0.0004; 0.0169 0.2594 0.2511; 0.7651 0.9907 0.7482; 0.7651 0.9913 0.2525; 0.7359 0.7599 0.0032; 0.7651 0.4924 0.2496; 0.7322 0.2581 0.0022; 0.4843 0.9913 0.9992; 0.4842 0.9919 0.5008; 0.5137 0.2593 0.2509; 0.2651 0.9892 0.7510; 0.2666 0.4898 0.7496; 0.2656 0.4937 0.2512; 0.2351 0.2573 0.4993", "Ta": "0.7667 0.4897 0.7506", "O": "0.8628 0.8477 0.8684; 0.8829 0.8544 0.6219; 0.8674 0.8548 0.3772; 0.8757 0.8469 0.1307; 0.9296 0.5823 0.8105; 0.8131 0.5869 0.5766; 0.9332 0.5910 0.3226; 0.8155 0.5874 0.0659; 0.8600 0.3592 0.8702; 0.8821 0.3570 0.6264; 0.8647 0.3570 0.3767; 0.8837 0.3576 0.1244; 0.9276 0.0936 0.8041; 0.8132 0.0877 0.5616; 0.9355 0.0885 0.3186; 0.8073 0.0942 0.0765; 0.6157 0.8867 0.8735; 0.6330 0.8919 0.6237; 0.6159 0.8922 0.3756; 0.6311 0.8959 0.1253; 0.6858 0.6478 0.8114; 0.5659 0.6603 0.5675; 0.6845 0.6613 0.3197; 0.5675 0.6590 0.0699; 0.6190 0.3996 0.8716; 0.6397 0.3976 0.6291; 0.6154 0.3952 0.3778; 0.6310 0.3956 0.1251; 0.6794 0.1585 0.8215; 0.5658 0.1630 0.5711; 0.6819 0.1617 0.3215; 0.5609 0.1635 0.0677; 0.3683 0.8521 0.8741; 0.3832 0.8528 0.6243; 0.3657 0.8549 0.3742; 0.3854 0.8552 0.1244; 0.4347 0.5901 0.8200; 0.3161 0.5901 0.5679; 0.4353 0.5913 0.3202; 0.3188 0.5908 0.0687; 0.3687 0.3541 0.8745; 0.3877 0.3561 0.6240; 0.3664 0.3574 0.3749; 0.3821 0.3564 0.1241; 0.4331 0.0891 0.8167; 0.3157 0.0883 0.5688; 0.4341 0.0887 0.3193; 0.3139 0.0883 0.0687; 0.1244 0.8845 0.8680; 0.1322 0.8934 0.6217; 0.1157 0.8955 0.3748; 0.1412 0.8854 0.1300; 0.1804 0.6517 0.8223; 0.0661 0.6586 0.5672; 0.1828 0.6612 0.3202; 0.0636 0.6622 0.0676; 0.1154 0.3901 0.8751; 0.1334 0.3936 0.6245; 0.1158 0.3956 0.3765; 0.1348 0.4034 0.1253; 0.1802 0.1562 0.8237; 0.0653 0.1608 0.5684; 0.1858 0.1599 0.3200; 0.0708 0.1759 0.0756"}}, "notes_on_the_results": {"doubts": ["In r²SCAN+rVV10 the tetragonal cell would deform if it were wholly free, so its permittivity is only that of a held cell. The other methods weren't tested for that.", "The methods disagree widely on the tetragonal phase's mean static permittivity: from 51.9 to 91.2."]}, "run_times": ["one phase's search with PET-MAD, and its r²SCAN+rVV10 relaxations in our DFT code, 2 runs (96 atoms): 256 to 271 s each on 4 vCPUs (AMD EPYC).", "one phase's search with PET-MAD, and its r²SCAN+rVV10 relaxations in our DFT code, 4 runs (96 atoms): 209 to 857 s each on 8 vCPUs (AMD EPYC).", "r²SCAN+rVV10 relaxations and responses to fields and strains, for 3 phases, in our DFT code (96 atoms): 2,899 s on 16 vCPUs (AMD EPYC).", "the phases relaxed again in r²SCAN, in our DFT code, with steps from PET-MAD (96 atoms): 157 s on 8 vCPUs (AMD EPYC).", "r²SCAN relaxations and responses to fields and strains, for 3 phases, in our DFT code (96 atoms): 1,414 s on 16 vCPUs (AMD EPYC).", "the phases relaxed again in PBEsol, in our DFT code, with steps from PET-MAD (96 atoms): 130 s on 8 vCPUs (AMD EPYC).", "PBEsol relaxations and responses to fields and strains, for 3 phases, in our DFT code (96 atoms): 1,064 s on 16 vCPUs (AMD EPYC).", "the phases relaxed again in LDA, in our DFT code, with steps from PET-MAD (96 atoms): 178 s on 8 vCPUs (AMD EPYC).", "LDA relaxations and responses to fields and strains, for 3 phases, in our DFT code (96 atoms): 900 s on 16 vCPUs (AMD EPYC).", "HSE06 relaxations and responses to fields and strains, for 3 phases, in our DFT code (96 atoms): 520 s on one H200."]}